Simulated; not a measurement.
{"formula": "Cu2MgSiSeS3", "space_group": "Cm", "property": "large polarons", "method": {"name": "r²SCAN, by Fröhlich's model and Feynman's solution of it, from the band masses, the Born charges and the vibrations at Γ", "program": "dft", "known_error": "In our tests on six simple semiconductors and halides, the electrons' coupling lay within 20% of the value that follows from measurements in five (listed by Devreese, arXiv:cond-mat/0004497) and was half of it in CuCl (whose measured phonon we took from memory), and holes, edges of d or f bands and compounds of Pb, Bi or Po weren't tested."}, "notes": ["Spin–orbit coupling is left out. Where the edge is made of the p, d or f levels of Se, it can change a mass severalfold, and the other values change with the mass.", "Masses are in electron masses, at the polar phonons' energy from each band edge, and α is the Fröhlich coupling. The model leaves out short-range forces, which can trap a carrier whatever its α.", "Here k is in the reciprocal vectors of the cell that is given.", "The remaining notes are on the crystal's structure and ground state.", "r²SCAN puts Cu's and Ag's filled d levels too high, so such a compound's gap is typically 0.6 to 1.1 eV too narrow, and can close."], "values": {"electron_frohlich_coupling": 0.375, "electron_polaron_binding_meV": 16, "electron_polaron_mass_m_e": 0.28, "hole_frohlich_coupling": 0.761, "hole_polaron_binding_meV": 33, "hole_polaron_mass_m_e": 1.2, "mean_longitudinal_polar_phonon_meV": 44}, "structure": {"cell": {"a": 7.73, "b": 7.718, "c": 6.441, "beta": 126.28}, "sites": [["Cu", "4b", 0, 0.236, 0], ["Mg", "2a", 0.4921, 0, 0.4727], ["Si", "2a", 0.9837, 0, 0.4826], ["Se", "2a", 0.3494, 0, 0.746], ["S", "2a", 0.8867, 0, 0.7336], ["S", "4b", 0.3639, 0.2769, 0.234]], "relaxed_in": "r²SCAN", "starting_structure": "a calculated one from the Open Quantum Materials Database"}, "ground_state": {"method": "r²SCAN", "program": "dft", "energy_above_hull_meV_per_atom": 15, "magnetic_order": "none"}, "notes_on_the_results": {"notes": ["ε∞ is 6.32 and ε₀ is 8.50, and 1/ε∞ − 1/ε₀, as a mean over directions, is 0.0407. The longitudinal polar modes that screen most lie between 23 and 64 meV.", "Electrons, at Γ: the conductivity mass is 0.26, and α uses ⟨√m⟩² = 0.26. Summed over the polar modes, α is 0.37, and with a mean phonon of 44 meV the length √(ħ/2mω) is 18.4 Å. The polaron is bound by 16.4 meV, and its mass is 0.28.", "Holes, at Γ: the conductivity mass is 1.1, and α uses ⟨√m⟩² = 1.1, over 2 bands. Summed over the polar modes, α is 0.76, and with a mean phonon of 44 meV the length √(ħ/2mω) is 9.1 Å. The polaron is bound by 33.4 meV, and its mass is 1.2. By direction and band, the masses run from about 0.33 to 3.6 or more, so one mass stands for them only roughly. Another valley at the zone-boundary point k = (1, 0, −0.5), 0.11 eV further from the gap, is left out."]}, "run_times": {"this_property": ["r²SCAN DFPT Γ-point phonons, permittivity and Born charges with their ground state (8 atoms, 100 k-points, 100-point k-mesh for the density and further k-points of its own for the field's response): 38 s on 16 vCPUs (AMD EPYC).", "r²SCAN single point with band energies, 4 runs (8 atoms, 60 k-points): from 7 s (bands at 10 k-points) to 18 s (bands at 105 k-points) on 4 vCPUs (AMD EPYC), summing to 43 s.", "Together these used 13 vCPU-minutes."]}}